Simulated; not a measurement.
{"formula": "K2RuBr6", "space_group": "C2/m", "property": "a calculation that gave no result", "of": {"calculation": "small strains"}, "method": {"name": "small strains, for the crystal as relaxed in r²SCAN+rVV10", "program": "The DFT code for the ground state"}, "notes": ["The remaining notes are on the crystal's structure and ground state.", "Without a U, the gap in r²SCAN+rVV10 of a compound with moments on an open d shell can be several times too narrow.", "r²SCAN+rVV10 can choose the wrong magnetic order, or give one to a crystal that really has none."], "caution": "The crystal's structure or ground state is in some doubt; see the notes after the results.", "structure": {"cell": {"a": 12.244, "b": 7.354, "c": 12.055, "beta": 102.76}, "sites": [["K", "4i", 0.1166, 0, 0.3687], ["K", "4i", 0.3812, 0, 0.1291], ["Ru", "4i", 0.2511, 0, 0.7488], ["Br", "4i", 0.0997, 0, 0.8539], ["Br", "4i", 0.4031, 0, 0.6455], ["Br", "8j", 0.1479, 0.2605, 0.1195], ["Br", "8j", 0.1495, 0.2393, 0.6181]], "relaxed_in": "r²SCAN+rVV10", "starting_structure": "a calculated one from the Materials Cloud three-dimensional crystals database, as copied in the data set Massive Atomic Diversity"}, "ground_state": {"method": "r²SCAN+rVV10", "program": "dft", "energy_above_hull_meV_per_atom": 0, "magnetic_order": "antiferromagnetic"}, "notes_on_the_results": {"notes": ["A strained cell's electrons did not reach self-consistency.", "The remaining notes are on the crystal's structure and ground state.", "The crystal's relaxation began in space group Fm-3m with 9 atoms in the primitive cell, and didn't keep that symmetry.", "The ground state leaves out spin–orbit coupling, which is strong on Ru, and can change or remove the moments, and with them the order and any gap."]}, "run_times": {"this_calculation": ["r²SCAN+rVV10 relaxation in a fixed cell for the elastic constants, 5 runs (36 atoms, 144 k-points, spin-polarised): from 21 min (5 steps) to 91 min (9 steps) on 16 vCPUs (AMD EPYC), summing to 3.0 h.", "r²SCAN+rVV10 relaxation in a fixed cell for the elastic constants, with its SCF unconverged, 4 runs (36 atoms, 144 k-points, spin-polarised): 35 to 84 min each on 16 vCPUs (AMD EPYC), summing to 3.9 h.", "Together these used 111 vCPU-hours."]}}